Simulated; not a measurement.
{"formula": "NaAcO2", "space_group": "I4_1/amd", "property": "electric field gradients and quadrupole couplings", "method": {"name": "r²SCAN", "program": "dft", "known_error": "In our tests on 74 crystals, 83 quadrupole couplings of various elements lay typically 10% from the measured ones, and within 25% four times in five, though small ones can be far off."}, "notes": ["The gradients are for atoms at rest. Vzz is the tensor's principal value of largest size. A coupling is the size of eQVzz/h, for the isotope's tabulated quadrupole moment Q (Stone, IAEA, INDC(NDS)-0833, 2021).", "We haven't compared a gradient at Ac with measurement, so the known error doesn't cover it.", "The values leave out spin–orbit coupling.", "The remaining notes are on the crystal's structure and ground state.", "The gap in r²SCAN is typically 20 to 30% too narrow, by our tests.", "With spin–orbit coupling a gap in r²SCAN is usually too narrow, so it needn't be nearer the real one than the gap without."], "caution": "The crystal's structure or ground state is in some doubt; see the notes after the results.", "structure": {"origin_choice": 2, "cell": {"a": 4.925, "c": 12.052}, "sites": [["Na", "4a", 0, 0.75, 0.125], ["Ac", "4b", 0, 0.25, 0.375], ["O", "8e", 0, 0.25, 0.1614]], "relaxed_in": "r²SCAN", "starting_structure": "a calculated one from the Alexandria database"}, "values": {"sites": {"Na": {"Vzz_1e21_V_per_m2": 1.96, "asymmetry": 0.0, "Vzz_axis": "along c", "isotope": "23Na", "quadrupole_coupling_size_MHz": 4.94, "highest_NQR_line_MHz": 2.47}, "Ac": {"Vzz_1e21_V_per_m2": 3.58, "asymmetry": 0.0}, "O": {"Vzz_1e21_V_per_m2": -3.24, "asymmetry": 0.78, "isotope": "17O", "quadrupole_coupling_size_MHz": 2.01, "highest_NQR_line_MHz": 0.55}}}, "ground_state": {"method": "r²SCAN", "program": "dft", "energy_above_hull_meV_per_atom": 0, "magnetic_order": "none"}, "notes_on_the_results": {"notes": ["The remaining notes are on the crystal's structure and ground state.", "Learned potentials relaxed some other structures of this formula and put them higher, and DFT didn't calculate them, so one may still be lower."]}, "run_times": {"this_property": ["r²SCAN single point with electric field gradients (8 atoms, 243 k-points): 16 s on 4 vCPUs (Intel Xeon)."]}}